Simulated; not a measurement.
{"formula": "Ba2ScMg2Bi4", "space_group": "C2/m", "property": "optical response and colour of a metal", "method": {"name": "r²SCAN+rVV10", "program": "dft", "known_error": "In our tests on 21 metals, its reflectance near 633 nm missed the measured one by 4 percentage points in the median, but by 19 to 28 in copper, TiN and AuAl₂, and in an earlier test by 38 in VN."}, "notes": ["The spectrum is that of independent particles, without local fields or spin–orbit coupling. The free electrons' damping isn't calculated, but taken as 0.1 eV. The transitions between bands are smeared by 0.1 eV, and their lifetimes, which would smooth peaks and dips, are left out.", "A reflectance is a flat surface's at normal incidence, and the colour is that of its mirror reflection in daylight. They and ε are means over polarisations. The film is free-standing and has that mean ε, and the sunlight is AM1.5G. The sphere is far smaller than the wavelength, and a value for a range is a mean over photon energy.", "The lowest plasmon is taken as the first energy at which ε₁ rises through zero with an ε₂ under 2, or under 5 if that zero is sharp. The strongest peak of energy loss can lie far higher. Over 8 eV ε₁ often grazes zero, so the plasmon can be many eV wide, and another zero could have counted. Its energy hasn't been tested against measurement."], "caution": "Some of these results are doubtful; see the notes after them.", "values": {"unscreened_plasma_energy_of_free_electrons_eV": 2.3, "least_unscreened_plasma_energy_over_polarisations_eV": 0.88, "polarisation_of_plasmon_and_onset": "in the direction in which the crystal conducts best", "lowest_plasmon_eV": 10.7, "interband_onset_eV": null, "reflectance_percent": {"450 nm": 44, "550 nm": 40, "633 nm": 38, "650 nm": 39}, "permittivity_at_633_nm": {"ε1": 10, "ε2": 11}, "interband_ε2": {"0.5 eV": 4.9, "0.75 eV": 3.6, "1 eV": 5.6, "1.25 eV": 6.5, "1.5 eV": 9.3, "2 eV": 11, "3 eV": 14, "5 eV": 7.9}, "colour_CIELAB": {"L*": 70, "a*": 0, "b*": -4, "C*": 4}, "sunlight_absorbed_by_an_opaque_piece_percent": 59, "daylight_through_a_10_nm_film_percent": 33, "width_of_hyperbolic_range_eV": 0.45, "absorption_of_a_small_sphere_in_water_um2_per_um3": {"400 to 700 nm": 11, "700 to 1350 nm": 4.9}, "mean_interband_ε2_from_800_to_2500_nm": 5.7}, "structure": {"cell": {"a": 16.731, "b": 4.802, "c": 7.675, "beta": 108.99}, "sites": [["Ba", "4i", 0.1344, 0, 0.5893], ["Sc", "2a", 0, 0, 0], ["Mg", "4i", 0.33, 0, 0.0093], ["Bi", "4i", 0.2002, 0, 0.2034], ["Bi", "4i", 0.4986, 0, 0.7427]], "relaxed_in": "r²SCAN+rVV10", "starting_structure": "a calculated one from the Alexandria database"}, "ground_state": {"method": "r²SCAN+rVV10", "program": "dft", "energy_above_hull_meV_per_atom": 27, "magnetic_order": "none"}, "notes_on_the_results": {"notes": ["The free electrons' plasma energy is 2.30 eV (3.7 along c, 1.1 perpendicular to the bc plane and 0.9 along b). The plasmon is given for light polarised in the direction in which the crystal conducts best. That polarisation's ε₁ first rises through zero at 1.18 eV, but with an ε₂ of 7.2 that is too damped to count as a plasmon. The lowest zero that is sharp, or has little loss, is the plasmon at 10.70 eV.", "Up to 8 eV, the mean ε₂ of the transitions between bands has local peaks of 16 at 2.8 eV and 14 at 3.7 eV. For light polarised in the direction in which the crystal conducts best, the ε₂ of the transitions between bands is already over 1 at 0.3 eV, the lowest energy that is looked at, so no onset is given. A clear window, in which it stays under 1 just above the plasmon, is looked for only where the plasmon lies under 5 eV.", "At 633 nm, by axis, ε is 8.4 + 10i at 29° from a, 9.3 + 8.9i at 48° from c and 13 + 14i along b. Depending on the polarisation, the reflectance runs from 30 to 43%, a contrast of 13 points.", "Between 0.5 and 5 eV, a small sphere of it in water absorbs with its most prominent peak at 1.20 eV, where its cross-section for each volume is 5.8 μm² per μm³ and ε is 0.31 + 6.7i for the polarisation that absorbs most. By 5 eV that cross-section has risen further, to 68. The sphere's plasmon needs ε₁ near −3.5 and a small ε₂.", "From 0.3 eV, the lowest energy that is looked at, to 0.75 eV the crystal is hyperbolic: ε₁ is negative for one polarisation and positive for another, and in both larger in size than ε₂. The loss matters least at 0.31 eV, where ε is −109 + 51i along c and 9.7 + 3.9i along b. Its upper end is set by the negative ε₁, and just beyond it ε is −8.9 + 9.3i at 7° from c.", "Its free electrons move almost only along one direction. Such a metal often opens a gap by a Peierls distortion, which needs a larger cell or less symmetry than the relaxation allows.", "The remaining notes are on the crystal's structure and ground state.", "Spin–orbit coupling takes the ground state's density of states at the Fermi level from 0.16 to 0.21 per eV per atom."]}, "run_times": {"this_property": ["r²SCAN+rVV10 single point with independent-particle optics (9 atoms, 225 k-points, 149 bands, k·p interpolation between the k-points): 47 s on 16 vCPUs (AMD EPYC)."]}}